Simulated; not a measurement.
{"formula": "In2(CN2)3", "space_group": "R-3c", "property": "point defect", "of": {"defect": "Al on In's site"}, "method": {"name": "HSE06 supercell at one k-point, with the atoms held where r²SCAN left them after a search in PBEsol, and corrected for its size", "program": "VASP 6.6.1, with our DFT code for the band gap and the permittivities, and pydefect 0.10.1 for the correction"}, "notes": ["Charges from +2 to −2 were calculated, in a supercell of 66 atoms whose images lie 10.3 Å apart. There, at one mean-value k-point, away from Γ, VASP relaxed twelve defect structures with PBEsol, and then, with r²SCAN, the best at each charge that the defect held. A relaxation stops, often at its first step in the second functional, once it is predicted to gain under 4 meV more in the first or 8 meV in the second, and that gain is counted. One that runs out of steps may have up to 50 meV left. The size correction (after Kumagai and Oba) uses a static permittivity of 6.3 to 14.2 by axis.", "An electron that might trap itself beside it wasn't sought.", "The remaining notes are on the crystal's structure and ground state.", "The gap in r²SCAN is typically 20 to 30% too narrow, by our tests."], "caution": "Some of these results are doubtful; see the notes after them.", "structure": {"cell": {"a": 6.094, "c": 28.914}, "sites": [["In", "12c", 0, 0, 0.1638], ["C", "18e", 0.303, 0, 0.25], ["N", "36f", 0.0047, 0.3987, 0.9574]], "relaxed_in": "r²SCAN", "starting_structure": "a calculated one from the Alexandria database"}, "values": {"stable_charges": null, "transition_levels": null}, "ground_state": {"method": "r²SCAN", "program": "our DFT code", "energy_above_hull_meV_per_atom": 0, "magnetic_order": "none"}, "notes_on_the_results": {"notes": ["VASP then ran HSE06 on two of the defect's structures and on the perfect cell, with the atoms held. Those are the states that were stable in r²SCAN or might become so, and the hybrid hasn't tested any other charge. The valence-band top is the perfect cell's highest level, moved by r²SCAN's step from its k-point to the true top, and the gap of 3.4 eV is HSE06's by our DFT code.", "Its levels in HSE06 aren't settled, since the study in r²SCAN, with self-interaction taken out, traps a hole on it, and the hybrid binds it less than that study does, and by under 0.6 eV if at all, on a structure from that study.", "Counting from the valence-band top, the study from r²SCAN's energies, in the same gap, has (+1/0) at 0.41 eV. That study's energy at a charge of +1 isn't plain r²SCAN's, whose self-interaction tends to spread a carrier. The trapped hole's energy is taken from its orbital, as calculated in the same structure without that carrier. Not all of that study's levels are settled.", "These further numbers aren't settled. By HSE06's own states, at +1 and 0, (+1/0) lies 0.02 eV above the valence-band top."], "on_the_method": {"known_error": "This sort of defect wasn't checked systematically, but donors' levels deeper than 0.1 eV were 0.3 eV from measured ones on average, and anion vacancies' 0.5 eV."}}, "run_times": {"this_property": ["Our DFT code, r²SCAN single point (22 atoms, 32 k-points): 6 s on 4 vCPUs (Intel Xeon Platinum 8375C).", "Our DFT code, HSE06 single point with band energies (22 atoms, 32 k-points, bands at 1 k-point): 28 s on 16 vCPUs (AMD EPYC).", "Our DFT code, r²SCAN single point with band energies (22 atoms, 64 k-points, bands at 4 k-points): 2 s on one H100 GPU.", "Our DFT code, r²SCAN DFPT Γ-point phonons, permittivity and Born charges with their ground state (22 atoms, 49 k-points, further k-points of its own for the field's response): 2.1 min on 4 vCPUs (AMD EPYC).", "pydefect, finite-size charge corrections, 15 runs: 2 to 6 s each on 4 vCPUs, summing to 46 s.", "Its runs, timed or not, include those on the perfect crystal, and the semilocal search for the defect's structures."]}}